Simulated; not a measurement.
{"formula": "Mn2FeV3(PO4)6", "space_group": "P1", "property": "effective masses", "method": {"name": "r²SCAN+U without spin–orbit coupling or phonons, as the bare bands' conductivity masses, averaged over each edge's carriers at 300 K", "program": "The DFT code and BoltzTraP2 26.3.1"}, "notes": ["A carrier's mass is the harmonic mean over directions.", "The distance to the next band is the least at one k-point, among the states within 0.1 eV of the edge.", "The moments are held in their order, which a real crystal may have lost at 300 K. Another order, even of nearly the same energy, can halve or double a heavy mass.", "Values are capped at 50 mₑ. A heavier mass is only rough, and the interpolation's noise can make it far too light.", "These masses can depend strongly on the U, and with the same U two codes differed by a quarter in one of our tests. Real carriers in such a crystal may hop as small polarons, which are left out.", "The remaining notes are on the crystal's structure and ground state.", "In our tests on oxides, the gap in r²SCAN with a U missed measured ones by 0.5 eV on average, and was about as often too wide as too narrow.", "r²SCAN+U can choose the wrong magnetic order, or give one to a crystal that really has none.", "With a U, an order of the d orbitals can distort a crystal far more than it really does."], "caution": "Some of these results are doubtful; see the notes after them.", "values": {"electron_mass_mₑ": "over 50", "electron_masses_by_direction_mₑ": {"at 19° from [1−10]": "over 50", "at 12° from [011]": "over 50", "at 11° from [11−1]": "over 50"}, "electron_density_of_states_mass_mₑ": 18, "effective_density_of_conduction_states_at_300_K_per_cm3": 2e+21, "distance_to_the_next_conduction_band_of_its_spin_eV": 0.0, "hole_mass_mₑ": "over 50", "hole_masses_by_direction_mₑ": {"at 6° from [1−1−1]": "over 50", "at 6° from [1−11]": "over 50", "along [11−1]": "over 50"}, "hole_density_of_states_mass_mₑ": 16, "effective_density_of_valence_states_at_300_K_per_cm3": 1.6e+21, "distance_to_the_next_valence_band_of_its_spin_eV": 0.2}, "structure": {"cell": {"a": 8.498, "b": 8.506, "c": 8.525, "alpha": 60.18, "beta": 60.32, "gamma": 60.31}, "sites": [["Mn", "1a", 0, 0, 0], ["Mn", "1a", 0.499, 0.5, 0.4973], ["Fe", "1a", 0.8542, 0.8554, 0.8543], ["V", "1a", 0.1432, 0.1444, 0.1434], ["V", "1a", 0.3549, 0.3563, 0.3548], ["V", "1a", 0.6426, 0.641, 0.6405], ["P", "1a", 0.0424, 0.4576, 0.7489], ["P", "1a", 0.2486, 0.9607, 0.5402], ["P", "1a", 0.4563, 0.7508, 0.0418], ["P", "1a", 0.5401, 0.2497, 0.9601], ["P", "1a", 0.749, 0.0424, 0.4564], ["P", "1a", 0.9593, 0.5406, 0.2475], ["O", "1a", 0.0054, 0.3817, 0.1786], ["O", "1a", 0.0131, 0.6183, 0.801], ["O", "1a", 0.0643, 0.262, 0.9149], ["O", "1a", 0.0865, 0.9522, 0.7325], ["O", "1a", 0.1171, 0.4934, 0.3189], ["O", "1a", 0.1806, 0.0066, 0.3809], ["O", "1a", 0.2379, 0.4334, 0.5836], ["O", "1a", 0.2601, 0.9164, 0.0677], ["O", "1a", 0.3197, 0.1186, 0.4934], ["O", "1a", 0.381, 0.1821, 0.0038], ["O", "1a", 0.4115, 0.7669, 0.5494], ["O", "1a", 0.4314, 0.5845, 0.2378], ["O", "1a", 0.4872, 0.7014, 0.8798], ["O", "1a", 0.4935, 0.3202, 0.1176], ["O", "1a", 0.5505, 0.4127, 0.766], ["O", "1a", 0.5836, 0.2385, 0.4323], ["O", "1a", 0.6171, 0.8022, 0.0145], ["O", "1a", 0.6974, 0.8807, 0.4864], ["O", "1a", 0.7332, 0.0876, 0.951], ["O", "1a", 0.7656, 0.5494, 0.4087], ["O", "1a", 0.8013, 0.0123, 0.6174], ["O", "1a", 0.8812, 0.4904, 0.6945], ["O", "1a", 0.9149, 0.0664, 0.2612], ["O", "1a", 0.9521, 0.7335, 0.0851]], "relaxed_in": "r²SCAN+U (U = 1.7 eV on Mn, 2.5 eV on Fe and 1 eV on V)", "starting_structure": "a calculated one from the Materials Project"}, "ground_state": {"method": "r²SCAN+U", "program": "dft", "energy_above_hull_meV_per_atom": 0, "magnetic_order": "antiferromagnetic", "kind_of_order_is_decided_in_this_method": false}, "notes_on_the_results": {"notes": ["Electrons: 100 mₑ at 19° from [1−10], 130 at 12° from [011] and 540 at 11° from [11−1], with a harmonic mean of 150. Their density-of-states mass, with all bands and valleys, is 18.5 mₑ. At the edge's own wavevector, the next band of its spin lies 0.02 eV higher. Among the states within 0.1 eV of the edge, that vertical distance falls to zero.", "Holes: 52 mₑ at 6° from [1−1−1], 70 at 6° from [1−11] and 1200 along [11−1], with a harmonic mean of 88. Their density-of-states mass, with all bands and valleys, is 16.0 mₑ. At the edge's own wavevector, the next band of its spin lies 0.24 eV lower. Among the states within 0.1 eV of the edge, that vertical distance falls to about 0.20 eV.", "The gap of these bands, 0.53 eV, is well under HSE06's, 1.82, but HSE06 can overstate the gaps of such compounds, so either may be the nearer.", "The real crystal may be a metal, without these band edges.", "The magnetic cell is twice as large as the crystal's primitive cell. That folds the bands, so the next band can be the same one, brought from another wavevector.", "The remaining notes are on the crystal's structure and ground state.", "The crystal's structure is within 0.1 Å of space group R3.", "The crystal's relaxation began in space group R3 with 36 atoms in the primitive cell, and didn't keep that symmetry.", "The magnetic order is undecided, since the lowest states are too close to rank with confidence."], "on_the_method": {"known_error": "We have no test on magnets or on bands as narrow as its electrons' and holes', whose masses depend strongly on the functional and the U, and whose real carriers often hop as small polarons."}}, "run_times": {"this_property": ["r²SCAN+U single point with band energies, 7 runs (72 atoms, 96 k-points, spin-polarised): from 4.2 min (bands at 1 k-point) to 13 min (bands at 160 k-points) on 16 vCPUs (AMD EPYC), summing to 67 min.", "BoltzTraP2, band interpolation and Boltzmann transport (72 atoms, 12 bands, 57 irreducible k-points): 3 s on 4 vCPUs (AMD EPYC).", "Together these used 18 vCPU-hours."]}}